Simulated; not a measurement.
{"formula": "RbNpCl5", "space_group": "C2/c", "property": "magnetic ground state among collinear orders", "method": {"name": "r²SCAN+rVV10", "program": "dft", "known_error": "On compounds of Ce, Yb and the actinides in our tests, it told rightly whether a magnet has a net moment or is an antiferromagnet in 29 of 41, and gave moments to 30 of 43 that have no magnetic order."}, "notes": ["The moments are spins alone, and a site's is that within a sphere whose radius is about 0.4 of its atom's shortest bond.", "A label such as Cl3 counts that element's sites, in the structure's order.", "The values with spin–orbit coupling rest on a further run, with no atom moved and the spins started along c. All the others leave it out. A small change in an actinide's spin doesn't show that the coupling matters little.", "A partly filled 5f shell has several states in r²SCAN, and a calculation can end in one that is up to 0.1 eV per atom above the lowest, with another gap and another ranking of the magnetic orders.", "The moments on neptunium are the spins alone, without the orbital moment, which opposes the spin and is usually as large or larger. The real moments on neptunium, and their order, may be quite different, or they may vanish.", "r²SCAN puts the filled 5f levels of neptunium too high and the empty ones too low, so the real gap may be much wider than r²SCAN's, as it was by 1.5 to 2 eV in our tests of three dioxides."], "caution": "Some of these results are doubtful; see the notes after them.", "structure": {"cell": {"a": 11.707, "b": 7.352, "c": 10.957, "beta": 114.44}, "sites": [["Rb", "4e", 0, 0.5016, 0.25], ["Np", "4a", 0, 0, 0], ["Cl", "4e", 0, 0.0355, 0.25], ["Cl", "8f", 0.1205, 0.3025, 1.042], ["Cl", "8f", 0.1998, 0.1831, 0.6172]], "relaxed_in": "r²SCAN+rVV10", "starting_structure": "a calculated one from the Alexandria database"}, "values": {"magnetic_order": "antiferromagnetic", "kind_of_order_is_decided_in_this_method": true, "net_moment_μB_per_formula_unit": 0.0, "site_moments_μB": {"Np": [2.83, -2.83], "Cl3": [0.03, -0.03]}, "with_spin_orbit": {"sizes_of_spin_moments_μB": {"Np": 2.68}}, "without_it_on_the_same_k_points": {"sizes_of_spin_moments_μB": {"Np": 2.83}}, "list_of_orders": [{"order": "spins opposed in all of the Np–Np pairs at 5.48 Å and all at 6.91 Å", "energy_meV_per_magnetic_atom": -1.7}, {"order": "the ground state's order (spins opposed in all of the Np–Np pairs at 5.48 Å and none at 6.91 Å)", "energy_meV_per_magnetic_atom": -1.7}, {"order": "spins opposed in all of the Np–Np pairs at 5.48 Å and half at 6.91 Å", "energy_meV_per_magnetic_atom": -1.7}, {"order": "spins opposed in half of the Np–Np pairs at 5.48 Å and all at 6.91 Å", "energy_meV_per_magnetic_atom": -0.9}, {"order": "parallel spins", "energy_meV_per_magnetic_atom": 0}]}, "ground_state": {"method": "r²SCAN+rVV10", "program": "dft", "energy_above_hull_meV_per_atom": 45}, "notes_on_the_results": {"notes": ["By their coarse meshes of k-points, the list's energies can be several meV off.", "The crystal's relaxation moved far from the starting structure.", "Spins are opposed in all of the Np–Np pairs at 5.48 Å and in none at 6.91 Å. The spins form alternating (001) layers, 5.0 Å apart. The pairs that Cl bridges at over 140° are Np–Cl–Np at 5.48 Å (169°), all opposed.", "This is the lowest state found from 13 collinear starts. The list's distances and energies, per Np, are from rougher runs with fewer k-points, on the structure relaxed from parallel spins. With the full k-points, and relaxed only where that promised a gain, this state lies 1.6 meV per Np below parallel spins. Relaxing this order promised next to no gain, so its structure is the one to which the parallel start relaxed. The list leaves out further states, from −0.8 up."]}}